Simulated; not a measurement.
{"formula": "AgCuGaF6", "space_group": "C2/c", "property": "magnetic ground state among collinear orders", "method": {"name": "r²SCAN", "program": "dft", "known_error": "On insulators without a U in our tests, it told rightly whether a magnet has a net moment or is an antiferromagnet in 124 of 135, missed measured ordered moments by 0.4 μB on average, and gave an order to 9 of 22 that really have none. Its competing phases and elements may have used one too. Put on one zero, their energies agreed within 0.13 meV per atom in nine of ten, but about one magnetic run in fifty ended in another state."}, "notes": ["The moments are spins alone, and a site's is that within a sphere whose radius is about 0.4 of its atom's shortest bond.", "A label such as F3 counts that element's sites, in the structure's order."], "caution": "Some of these results are doubtful; see the notes after them.", "structure": {"cell": {"a": 5.409, "b": 8.794, "c": 10.287, "beta": 91.47}, "sites": [["Ag", "4a", 0, 0, 0], ["Cu", "4e", 0, 0.3309, 0.25], ["Ga", "4e", 0, 0.6686, 0.25], ["F", "8f", 0.1244, 0.4998, 0.8519], ["F", "8f", 0.151, 0.193, 0.8623], ["F", "8f", 0.1947, 0.1785, 0.3428]], "relaxed_in": "r²SCAN", "starting_structure": "a calculated one from the Alexandria database"}, "values": {"magnetic_order": "antiferromagnetic", "kind_of_order_is_decided_in_this_method": false, "net_moment_μB_per_formula_unit": 0.0, "site_moments_μB": {"Cu": [0.77, -0.77], "F3": [0.05, -0.05], "F1": [0.06, -0.06]}, "list_of_orders_from_another_structure_or_filling": [{"order": "spins opposed in 2/3 of the Cu–Cu pairs at 5.23 Å and 1/3 at 5.91 Å", "energy_meV_per_magnetic_atom": -86}, {"order": "spins opposed in 2/3 of the Cu–Cu pairs at 5.23 Å and 2/3 at 5.91 Å", "energy_meV_per_magnetic_atom": -57}, {"order": "parallel spins", "energy_meV_per_magnetic_atom": 0}, {"order": "spins opposed in none of the Cu–Cu pairs at 5.23 Å and half at 5.91 Å", "energy_meV_per_magnetic_atom": 7.6}, {"order": "the ground state's order (spins opposed in none of the Cu–Cu pairs at 5.23 Å and all at 5.91 Å)", "energy_meV_per_magnetic_atom": 15.8}]}, "ground_state": {"method": "r²SCAN", "program": "dft", "energy_above_hull_meV_per_atom": 34}, "notes_on_the_results": {"notes": ["By their coarse meshes of k-points, the list's energies can be several meV off.", "The crystal's relaxation began in space group P-31c with 18 atoms in the primitive cell, and didn't keep that symmetry.", "The magnetic order is undecided, since the lowest states are too close to rank with confidence. One of them has a net moment of 1.0 μB per formula unit, and the values are for another. Spins are parallel out to 5.41 Å, and opposed in all of the Cu–Cu pairs at 5.92 Å and in all at 5.94 Å. The spins form alternating (001) layers, 5.1 Å apart.", "This is the lowest state found from 13 collinear starts. The list's distances and energies, per Cu, are from rougher runs with fewer k-points, on the structure to which parallel spins first relaxed. With the two compared states relaxed and with the full k-points, this state lies 0.1 meV per Cu below parallel spins. The order that is lowest in the list ends 0.3 meV per Cu above this one. The gap depends on the order: in r²SCAN and on the same k-points, another state, with a net moment of 1.0 μB per formula unit, has a gap that is 0.08 eV narrower. The list leaves out the state without moments, which lies at +333. In the list, the states at 0, +7.6 and +15.8 are metals.", "This order ends lower than in the list, after a relaxation that strains the crystal by up to 4.0% and shifts atoms by up to 0.14 Å.", "Parallel spins gain 267 meV per Cu on leaving the crystal's symmetry, under which the electrons share a degenerate level's orbitals equally. That comes from filling some of those orbitals rather than others, together with the distortion, and mostly from the filling if the atoms hardly move. The comparison of the orders allows for it.", "The list is from before parallel spins gained 267 meV per Cu, so its differences hold much of that gain, and aren't couplings of the spins.", "Without a U, the gap in r²SCAN of a compound with moments on an open d shell can be several times too narrow."]}}